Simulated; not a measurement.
{"formula": "Cs2Li2SiO4", "space_group": "P-1", "property": "orbital make-up of the electronic states", "method": {"name": "r²SCAN, with Löwdin's projections of the states", "program": "our DFT code", "known_error": "In our tests on 61 crystals, our DFT code and VASP agreed within 0.05 eV on a centre and 1 point on a share nine times in ten, but another choice of orbitals often changes a share by 10 to 60% of itself, and typically moves a centre by 0.1 eV, or by 0.3 for an early metal's d and 0.7 for a metal's p."}, "notes": ["Our DFT code projects the states on free atoms' orbitals, made orthogonal by Löwdin's method, and our own script averages over energy, so counts and shares are approximate.", "A shell's centre is the mean energy of the middle 80% of its filled states, over all its element's atoms, and its marks are the means around their 10% and 90% points. Its count includes its share of the bonds, so a formally empty shell has one too.", "What a shell has below the lowest energy that is counted, as in the 2s bands of N, O and F, is left out, so its count can be short.", "Energies are from the valence-band top, and states are counted down to −12 eV, or −17 for Cs 5p. A shell may have gaps between its marks, so its centre is a mean and needn't be a level. Weight in a distant band can pull a mark far out, and the centre too.", "The shares of the highest filled and the lowest empty state are means over any states that are degenerate with them. Those within 0.3 eV can differ, since a flatter band nearby can outweigh that state.", "The empty d shell of Cs isn't projected on, so the other atoms' shares take in part of that weight.", "These states are calculated without spin–orbit coupling, which would split Cs 5p.", "The remaining notes are on the crystal's structure and ground state.", "The gap in r²SCAN is typically 20 to 30% too narrow, by our tests."], "caution": "Some of these results are doubtful; see the notes after them.", "structure": {"cell": {"a": 5.551, "b": 5.749, "c": 9.307, "alpha": 84.06, "beta": 76.61, "gamma": 87.33}, "sites": [["Cs", "2i", 0.0173, 0.152, 0.2862], ["Cs", "2i", 0.2876, 0.7329, 0.0168], ["Li", "2i", 0.1979, 0.5891, 0.421], ["Li", "2i", 0.4346, 0.1866, 0.4396], ["Si", "2i", 0.359, 0.3164, 0.7024], ["O", "2i", 0.149, 0.3589, 0.5994], ["O", "2i", 0.237, 0.2057, 0.8694], ["O", "2i", 0.4241, 0.8595, 0.3896], ["O", "2i", 0.4952, 0.4422, 0.2939]], "relaxed_in": "r²SCAN", "starting_structure": "a calculated one from the Materials Project"}, "values": {"filled_shells": {"Cs 5p": {"electrons_per_atom": 5.9, "centre_eV": -7.49, "lower_mark_eV": -8.2, "upper_mark_eV": -6.4}, "Si 3p": {"electrons_per_atom": 0.9, "centre_eV": -3.29, "lower_mark_eV": -4.8, "upper_mark_eV": -2.0}, "O 2p": {"electrons_per_atom": 5.3, "centre_eV": -1.78, "lower_mark_eV": -4.2, "upper_mark_eV": -0.3}}, "shares_within_0.3_eV_of_the_valence_band_top_percent": {"O 2p": 96, "the rest": 4}, "shares_within_0.3_eV_of_the_conduction_band_bottom_percent": {"O 2p": 3, "Si 3p": 1, "the rest": 97}, "shares_of_the_highest_filled_state_percent": {"O 2p": 96, "the rest": 4}, "shares_of_the_lowest_empty_state_percent": {"O 2p": 1, "the rest": 98}}, "ground_state": {"method": "r²SCAN", "program": "our DFT code", "energy_above_hull_meV_per_atom": 0, "magnetic_order": "none"}, "notes_on_the_results": {"notes": ["The highest energy at which Cs 5p holds most of the states is −6.45 eV, and the next band begins 1.05 eV above that.", "The rest of the states lies in shells that aren't named, such as most elements' outer s, or in no orbital, as between the atoms. At the conduction-band bottom it is so large that the named shells are a poor description. Most metals' empty p shells aren't projected on, so their neighbours' counts and shares take in part of that weight."]}, "run_times": {"this_property": ["Our DFT code, r²SCAN single point with density of states (18 atoms, 75 k-points, 660-point k-mesh for the density of states): 45 s on 16 vCPUs (AMD EPYC)."]}}